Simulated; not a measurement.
{"material": "amorphous SiO₂/largely crystalline HfO₂ with an oxide layer of 50% Dy and 50% Ge", "family": "dipole layers between amorphous silica and largely crystalline hafnia", "design": {"dopant": "Ge", "codopant": "Dy", "share": 50}, "added_cations_1e14_per_cm2": {"Dy": 3.63, "Ge": 3.63}, "method": "Learned potentials made this structure. NEP89 quenched the two films, and PET-MAD relaxed them, and then, with every mass set to 25 u, melted the middle of the stack at 5000 K, held it at 3200 K for 4.5 ps, cooled it to 1400 K in 9 ps and then to 100 K, and relaxed it. r²SCAN in our DFT code at 500 eV (PAW, Γ point, dipole correction) then relaxed it for up to 12 steps, towards 0.12 eV/Å. Atoms tagged 0 stayed where the potentials put them, and those tagged 2 moved as one body. The undoped stacks' and crystalline oxides' values were calculated beforehand in our DFT code, with the same PAW files. A threshold shift is the vacuum step of a blank, which is the same stack with a layer of HfO₂, less this stack's. The learned potential is poor for open 4f shells, so it melted Y in place of Dy, and only the DFT relaxation tells the two apart. There Dy is trivalent, with its 4f electrons held in the core, so their levels are left out of the gap.", "check_against_measurements": "This method missed its check: for six elements, differences between mean shifts were 0.32 V off, where 0.25 was allowed and predicting no change gives 0.44. That supports a large change's direction, and not its size. The other quantities are unchecked. Measured with Dy alone, in other stacks: about −0.25 V from a 1 nm cap, of which an unknown share reached the interface (Van Elshocht et al., Journal of Vacuum Science and Technology B 27, 209, 2009). No measured shift was compared for Ge.", "limits": "There is no silicon channel, gate metal or fixed charge, and the layer was put at the interface by hand. The potentials have no explicit long-range electrostatics. PET-MAD's energies favour large dipoles more than r²SCAN's do, so it probably exaggerates differences between layers. The slab's free faces can set its gap. The melt's height is fixed by an assumed volume for each oxide, which the added thickness mostly repeats.", "note": "This is one small glass. Its step scatters from glass to glass by 0.6 to 1.2 V, depending on the layer, so only the mean of many is a prediction. A state's shares are as our DFT code divides it among the atoms, and another division would give other shares.", "caution": "Some of these results are doubtful; see the notes after them.", "zero_of_the_shifts": "The blank only adds HfO₂ to HfO₂, which should shift nothing, yet its vacuum step lies 0.26 ± 0.05 V from that of the stack with no layer, for an unknown cause. So the zero of these shifts is unsure by about that much, and those from the blank were mostly more negative than the measured ones. This layer's mean shift is negative from the blank and positive from the stack with no layer, so the calculation doesn't show which way it moves a threshold.", "threshold_shift_of_all_cells_V": {"mean": -0.188, "standard_error": 0.068, "cells": 127, "mean_from_the_stack_with_no_layer": 0.074}, "r2SCAN": {"vacuum_step_hafnia_less_silica_eV": -2.712, "slab_gap_eV": 2.906, "highest_filled_state_shares": {"Si": 0.02, "O": 0.95, "Hf": 0.0, "Ge": 0.01, "Dy": 0.01}, "lowest_empty_state_shares": {"Si": 0.0, "O": 0.4, "Hf": 0.6, "Ge": 0.0, "Dy": 0.0}, "threshold_shift_V": 1.086, "largest_force_left_eV_per_angstrom": 0.103, "dopants": {"Dy": {"effective_coordination_number": 4.91, "oxygen_bond_angstrom": 2.242, "share_of_its_oxygens_on_Si": 0.44, "share_of_its_oxygens_on_Hf": 0.5}, "Ge": {"effective_coordination_number": 4.09, "oxygen_bond_angstrom": 1.763, "share_of_its_oxygens_on_Si": 0.31, "share_of_its_oxygens_on_Hf": 0.5}}, "Si_O_Si_bridges": 41, "oxygens_on_one_Si": 14, "O_O_bonds": 0}, "structure_from_the_learned_potentials": {"cell_angstrom": [10.5, 10.5, 29.0], "elements": "Si Si O O Si O O Si O Si Si Si O O O O Si Si O O O O Si O O O O O Si O Si O O O O O Si O Si O Si O O O O O O O O O Si O Si Si Si Si O Si O O O O O Si Si O O O O O O Si O O O O O O Hf O O O O O Hf O O Hf O Hf O O Hf O O O Hf Hf O Hf Hf O O Hf O O O O Hf Hf O Hf Hf Hf O O O O Hf O O O O O O O Hf O Hf Hf O O Hf O O O O Hf Hf Hf O Hf O O Ge O O Dy O O O Ge O O O O Ge O Dy Dy O O Dy O O Ge", "tags": "1001111011100101110100101010010110101001110001111110100011100001001110101122122121122222211111211212222112122221212111122211111121222121212111221111111111111111111111", "positions_angstrom": [[10.308, 7.286, 17.349], [10.06, 7.42, 6.131], [2.42, 7.739, 7.269], [3.401, 7.952, 9.559], [7.88, 2.328, 11.157], [0.926, 3.367, 9.395], [7.156, 3.515, 10.332], [6.4, 3.985, 6.677], [5.066, 10.14, 10.088], [3.496, 2.224, 12.991], [8.464, 2.412, 14.18], [7.18, 6.887, 5.824], [9.618, 8.591, 7.182], [4.23, 1.101, 12.102], [2.889, 2.609, 8.193], [0.404, 9.557, 9.539], [10.326, 3.714, 10.497], [7.798, 4.71, 9.424], [6.654, 5.325, 5.734], [8.973, 7.449, 16.462], [2.307, 5.9, 5.473], [6.117, 7.909, 5.094], [3.972, 4.784, 11.345], [0.992, 3.598, 6.667], [4.157, 4.289, 9.824], [8.722, 7.001, 5.265], [9.061, 8.178, 10.936], [6.251, 1.048, 8.241], [8.091, 9.01, 7.547], [5.433, 4.9, 11.979], [3.432, 8.661, 8.119], [2.42, 0.486, 10.402], [1.934, 1.773, 13.327], [0.709, 1.144, 8.114], [9.392, 4.717, 9.632], [4.889, 4.062, 7.246], [8.06, 6.933, 11.366], [2.571, 5.163, 7.948], [4.986, 8.916, 5.719], [1.201, 7.805, 11.235], [1.542, 0.099, 9.057], [9.456, 2.343, 10.79], [0.806, 8.001, 5.226], [0.138, 6.085, 6.891], [6.625, 2.439, 6.096], [1.078, 8.129, 16.818], [7.23, 0.914, 10.735], [6.71, 7.412, 12.22], [0.478, 4.216, 11.833], [7.422, 6.184, 10.019], [2.804, 7.702, 11.049], [2.778, 10.134, 8.112], [0.011, 8.879, 10.972], [1.266, 2.675, 8.002], [3.678, 4.028, 8.313], [6.469, 0.862, 6.616], [3.187, 6.195, 11.455], [3.806, 10.412, 11.083], [0.629, 5.94, 14.514], [7.447, 4.266, 7.876], [7.717, 10.283, 6.56], [4.834, 8.659, 7.325], [3.55, 8.438, 5.032], [6.528, 0.114, 9.535], [1.484, 5.181, 6.722], [7.299, 7.582, 7.31], [1.013, 0.8, 17.061], [7.566, 9.468, 9.02], [0.011, 10.097, 12.068], [5.354, 0.035, 5.691], [7.71, 2.514, 12.747], [2.321, 7.546, 5.654], [7.994, 9.801, 18.29], [7.389, 5.947, 18.258], [3.667, 4.384, 23.917], [6.112, 7.878, 23.965], [8.036, 0.926, 20.262], [6.432, 6.126, 22.152], [7.549, 0.878, 22.432], [5.207, 9.763, 14.028], [3.711, 6.123, 21.956], [7.793, 2.667, 18.27], [2.654, 7.849, 20.355], [8.966, 9.626, 21.956], [7.55, 4.378, 22.438], [8.92, 7.879, 23.913], [3.666, 0.879, 23.908], [2.301, 7.876, 22.434], [6.108, 0.874, 23.957], [1.316, 4.379, 18.614], [9.14, 3.805, 14.682], [0.243, 10.372, 19.641], [9.096, 9.458, 19.861], [5.982, 10.354, 16.945], [8.914, 0.88, 23.909], [2.749, 2.874, 18.162], [5.582, 0.742, 15.194], [10.214, 6.126, 23.541], [5.123, 4.434, 16.609], [2.301, 4.378, 22.439], [4.966, 9.624, 23.536], [6.431, 2.628, 22.15], [1.186, 9.627, 22.154], [3.753, 3.004, 16.33], [3.681, 0.904, 16.071], [6.111, 4.373, 23.968], [9.909, 1.585, 13.98], [8.96, 2.632, 21.956], [4.963, 6.125, 23.544], [2.298, 0.878, 22.437], [3.71, 2.634, 21.958], [8.674, 6.095, 19.833], [7.552, 7.876, 22.438], [3.977, 2.584, 19.768], [1.182, 6.126, 22.147], [2.527, 1.121, 20.232], [5.019, 4.487, 19.613], [9.87, 7.62, 18.925], [9.079, 2.795, 19.861], [8.918, 4.384, 23.914], [3.714, 9.624, 21.952], [1.181, 2.627, 22.147], [5.16, 0.629, 19.87], [7.791, 7.863, 20.37], [2.502, 4.38, 20.303], [2.798, 5.789, 18.119], [2.221, 9.894, 16.295], [6.406, 7.808, 15.501], [10.213, 9.626, 23.543], [3.795, 6.236, 19.745], [0.862, 7.874, 23.964], [0.857, 0.878, 23.966], [4.963, 2.627, 23.543], [7.708, 4.312, 20.329], [0.861, 4.374, 23.964], [0.382, 2.465, 19.013], [3.67, 7.877, 23.906], [3.887, 9.444, 19.81], [10.212, 2.627, 23.541], [6.337, 4.212, 18.113], [5.248, 2.362, 18.085], [6.677, 0.89, 18.526], [6.437, 9.625, 22.144], [8.96, 6.128, 21.956], [4.911, 8.198, 14.749], [6.851, 5.31, 14.383], [3.216, 3.651, 12.27], [0.753, 3.882, 13.862], [1.321, 9.887, 14.533], [3.441, 9.004, 11.842], [2.303, 4.063, 15.617], [1.361, 0.882, 18.771], [2.725, 9.991, 18.361], [3.536, 8.287, 15.844], [10.151, 4.69, 19.754], [0.329, 5.714, 17.35], [5.965, 6.062, 13.152], [7.377, 1.674, 15.131], [2.22, 6.342, 15.842], [6.931, 8.055, 17.46], [4.455, 2.434, 14.311], [8.857, 6.051, 12.423], [8.856, 6.056, 14.554], [4.964, 7.866, 19.114], [4.446, 6.801, 13.806], [0.644, 0.475, 13.414]]}, "structure_after_r2SCAN": {"cell_angstrom": [10.5, 10.5, 29.0], "elements": "Si Si O O Si O O Si O Si Si Si O O O O Si Si O O O O Si O O O O O Si O Si O O O O O Si O Si O Si O O O O O O O O O Si O Si Si Si Si O Si O O O O O Si Si O O O O O O Si O O O O O O Hf O O O O O Hf O O Hf O Hf O O Hf O O O Hf Hf O Hf Hf O O Hf O O O O Hf Hf O Hf Hf Hf O O O O Hf O O O O O O O Hf O Hf Hf O O Hf O O O O Hf Hf Hf O Hf O O Ge O O Dy O O O Ge O O O O Ge O Dy Dy O O Dy O O Ge", "tags": "1001111011100101110100101010010110101001110001111110100011100001001110101122122121122222211111211212222112122221212111122211111121222121212111221111111111111111111111", "positions_angstrom": [[10.348, 7.279, 17.351], [10.06, 7.42, 6.131], [2.42, 7.739, 7.269], [3.397, 7.955, 9.562], [7.873, 2.31, 11.134], [0.937, 3.359, 9.405], [7.149, 3.514, 10.335], [6.4, 3.985, 6.677], [5.055, 10.124, 10.071], [3.521, 2.222, 12.984], [8.492, 2.428, 14.166], [7.18, 6.887, 5.824], [9.618, 8.591, 7.182], [4.246, 1.097, 12.096], [2.889, 2.609, 8.193], [0.412, 9.563, 9.547], [10.312, 3.662, 10.494], [7.799, 4.703, 9.423], [6.654, 5.325, 5.734], [9.01, 7.433, 16.467], [2.307, 5.9, 5.473], [6.117, 7.909, 5.094], [3.976, 4.789, 11.341], [0.992, 3.598, 6.667], [4.154, 4.279, 9.83], [8.722, 7.001, 5.265], [9.063, 8.199, 10.929], [6.251, 1.048, 8.241], [8.091, 9.01, 7.547], [5.44, 4.912, 11.967], [3.432, 8.661, 8.119], [2.421, 0.49, 10.406], [1.972, 1.759, 13.35], [0.709, 1.144, 8.114], [9.391, 4.694, 9.653], [4.889, 4.062, 7.246], [8.079, 6.941, 11.35], [2.571, 5.163, 7.948], [4.986, 8.916, 5.719], [1.203, 7.805, 11.248], [1.546, 0.105, 9.054], [9.434, 2.284, 10.714], [0.806, 8.001, 5.226], [0.138, 6.085, 6.891], [6.625, 2.439, 6.096], [1.115, 8.134, 16.833], [7.184, 0.905, 10.755], [6.735, 7.411, 12.218], [0.429, 4.105, 11.873], [7.437, 6.182, 10.016], [2.805, 7.705, 11.048], [2.778, 10.134, 8.112], [0.02, 8.884, 10.972], [1.266, 2.675, 8.002], [3.678, 4.028, 8.313], [6.469, 0.862, 6.616], [3.187, 6.195, 11.457], [3.809, 10.408, 11.073], [0.672, 5.909, 14.553], [7.447, 4.266, 7.876], [7.717, 10.283, 6.56], [4.834, 8.659, 7.325], [3.55, 8.438, 5.032], [6.518, 0.106, 9.529], [1.484, 5.181, 6.722], [7.299, 7.582, 7.31], [1.055, 0.806, 17.108], [7.566, 9.467, 9.024], [0.022, 10.087, 12.094], [5.354, 0.035, 5.691], [7.754, 2.518, 12.731], [2.321, 7.546, 5.654], [8.038, 9.799, 18.323], [7.43, 5.948, 18.294], [3.747, 4.39, 23.951], [6.192, 7.884, 23.999], [8.101, 0.931, 20.288], [6.512, 6.132, 22.187], [7.629, 0.884, 22.467], [5.231, 9.76, 14.033], [3.791, 6.129, 21.991], [7.853, 2.676, 18.293], [2.732, 7.852, 20.397], [9.046, 9.632, 21.99], [7.629, 4.383, 22.473], [9.0, 7.884, 23.948], [3.746, 0.885, 23.942], [2.38, 7.881, 22.469], [6.187, 0.88, 23.992], [1.378, 4.377, 18.634], [9.168, 3.818, 14.684], [0.308, 10.337, 19.674], [9.139, 9.464, 19.887], [6.053, 10.37, 16.939], [8.993, 0.886, 23.943], [2.814, 2.881, 18.196], [5.616, 0.732, 15.185], [10.294, 6.132, 23.576], [5.167, 4.44, 16.639], [2.38, 4.383, 22.473], [5.045, 9.63, 23.57], [6.511, 2.634, 22.185], [1.266, 9.633, 22.189], [3.802, 3.003, 16.342], [3.731, 0.898, 16.105], [6.191, 4.379, 24.002], [9.945, 1.603, 13.984], [9.039, 2.637, 21.991], [5.042, 6.13, 23.578], [2.377, 0.884, 22.471], [3.79, 2.64, 21.992], [8.724, 6.096, 19.854], [7.632, 7.882, 22.472], [4.039, 2.59, 19.791], [1.261, 6.131, 22.182], [2.592, 1.121, 20.264], [5.075, 4.495, 19.632], [9.898, 7.62, 18.925], [9.129, 2.801, 19.888], [8.998, 4.39, 23.948], [3.793, 9.63, 21.986], [1.26, 2.632, 22.181], [5.232, 0.613, 19.888], [7.86, 7.863, 20.413], [2.553, 4.396, 20.334], [2.846, 5.806, 18.155], [2.253, 9.902, 16.314], [6.416, 7.81, 15.525], [10.292, 9.631, 23.578], [3.854, 6.239, 19.766], [0.942, 7.88, 23.998], [0.936, 0.884, 24.0], [5.042, 2.632, 23.578], [7.768, 4.316, 20.368], [0.94, 4.38, 23.999], [0.446, 2.453, 19.084], [3.749, 7.883, 23.941], [3.953, 9.437, 19.829], [10.291, 2.633, 23.576], [6.388, 4.212, 18.126], [5.304, 2.37, 18.121], [6.735, 0.893, 18.53], [6.516, 9.631, 22.179], [9.039, 6.134, 21.99], [4.933, 8.193, 14.755], [6.885, 5.312, 14.358], [3.23, 3.658, 12.288], [0.783, 3.851, 13.899], [1.313, 9.918, 14.579], [3.442, 9.006, 11.848], [2.325, 4.05, 15.702], [1.416, 0.871, 18.816], [2.784, 9.972, 18.388], [3.553, 8.295, 15.841], [10.198, 4.689, 19.76], [0.386, 5.717, 17.37], [5.987, 6.065, 13.137], [7.402, 1.7, 15.127], [2.263, 6.335, 15.872], [7.004, 8.047, 17.464], [4.466, 2.425, 14.319], [8.902, 6.07, 12.399], [8.895, 6.058, 14.519], [5.026, 7.859, 19.137], [4.473, 6.794, 13.818], [0.668, 0.482, 13.416]]}, "notes_on_the_results": {"known_limit": "Where our DFT code holds a lanthanide's 4f shell in the core, it uses pslibrary's PAW files with an added f projector. That projector was set by agreement with VASP, so a repeat in VASP isn't wholly independent. "}, "run_times": ["melt and quench of 2 cells with the learned potential PET-MAD, 64 runs (166 atoms): 1,964 to 5,375 s each on 4 vCPUs (AMD EPYC, Intel Xeon).", "r²SCAN relaxation in our DFT code, 128 runs (166 atoms): 105 to 1,311 s each on 16 vCPUs (AMD EPYC, Intel Xeon).", "HSE06 single point in our DFT code, 4 runs (166 atoms): 472 to 553 s each on 16 vCPUs (AMD EPYC)."]}